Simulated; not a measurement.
{"formula": "AgInO2", "space_group": "R-3m", "property": "electronic permittivity and Born charges", "method": {"name": "HSE06 perturbation theory, with the ions held, on the structure from r²SCAN", "program": "dft", "known_error": "In our tests of HSE06 on 19 crystals without moments, the electronic permittivity was typically 2% from the measured one, and at worst 35% too low."}, "notes": ["The indices and the reflectance, at normal incidence, hold well below the gap and above the vibrations, and the polarisability is by Clausius and Mossotti's relation. A single permittivity is a mean over directions, and the single index and the reflectance follow from the mean electronic permittivity. The principal indices are listed lowest first, and the birefringence is their spread.", "Tensors have x along a and y in the plane of a and b, and a Born tensor is that of the atom at its site's listed position, with a row for each direction of the field.", "The structure's stability wasn't tested in HSE06.", "The remaining notes are on the crystal's structure and ground state.", "r²SCAN puts Cu's and Ag's filled d levels too high, so such a compound's gap is typically 0.8 to 1.5 eV too narrow, and can close."], "caution": "Some of these results are doubtful; see the notes after them.", "structure": {"cell": {"a": 3.284, "c": 18.951}, "sites": [["Ag", "3a", 0, 0, 0], ["In", "3b", 0, 0, 0.5], ["O", "6c", 0, 0, 0.11]], "relaxed_in": "r²SCAN", "starting_structure": "a measured one from the Crystallography Open Database"}, "values": {"electronic_permittivity": 4.6, "refractive_index": 2.14, "principal_refractive_indices": [2.104, 2.163, 2.163], "birefringence": 0.059, "reflectance_below_the_gap": 0.132, "electronic_polarisability_Å3_per_formula_unit": 7.68, "electronic_permittivity_tensor": [[4.68, 0, 0], [0, 4.68, 0], [0, 0, 4.43]], "born_charges_e": [{"site": "Ag", "mean": 1.0, "tensor": [[0.52, 0, 0], [0, 0.52, 0], [0, 0, 1.96]]}, {"site": "In", "mean": 3.26, "tensor": [[3.53, 0, 0], [0, 3.53, 0], [0, 0, 2.72]]}, {"site": "O", "mean": -2.13, "tensor": [[-2.03, 0, 0], [0, -2.03, 0], [0, 0, -2.34]]}]}, "ground_state": {"method": "r²SCAN", "program": "dft", "energy_above_hull_meV_per_atom": 0, "magnetic_order": "none"}, "notes_on_the_results": {"notes": ["Where the gap without exact exchange is narrow or closed, as it is here, HSE06's electronic permittivity can be far off."]}, "run_times": {"this_property": ["HSE06 single point (4 atoms, 81 k-points): 5 s on 16 vCPUs (AMD EPYC).", "HSE06 DFPT permittivity and Born charges with their ground state, 2 runs (4 atoms): 86 s (81 k-points) and 4.7 min (432 k-points, 576-point k-mesh for the field's response in a reduced basis, 48-point k-mesh for the exact exchange in that response) on 16 vCPUs (AMD EPYC).", "Together these used 99 vCPU-minutes."]}}